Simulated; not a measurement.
{"formula": "Ta2O3(SeO4)2", "space_group": "R-3m", "property": "spin–orbit splittings at the band edges", "method": {"name": "r²SCAN with spin–orbit coupling", "program": "dft", "known_error": "In our tests on 11 semiconductors with no atom heavier than tellurium, r²SCAN's split-off energies were typically 5% under the measured ones (in Carrier and Wei, arXiv:cond-mat/0403409), while its gaps are usually too narrow, and its spin splittings have had only one test against measurement (Sakano et al., arXiv:1205.3005)."}, "notes": ["The bands, and so the gap, were made self-consistent with spin–orbit coupling, with no atom moved.", "The crystal has an inversion, which with time reversal keeps every level twofold, so no band's spins are split.", "Coordinates of k are in the reciprocal axes of the conventional cell.", "The remaining notes are on the crystal's structure and ground state.", "In a wide-gap oxide of Ti, V, Nb, Ta, Mo or W, the gap in r²SCAN+rVV10 is typically 0 to 15% below the measured edge of absorption, by our tests."], "values": {"r²SCAN_gap_without_the_coupling_eV": 3.4, "r²SCAN_gap_with_the_coupling_eV": 3.31, "valence_top_at": "zone-boundary point k = (0, 0, 1.5)", "conduction_bottom_at": "zone-boundary point k = (0, 0, 1.5)", "valence_spin_splitting_meV": 0, "valence_spin_splitting_coefficient_α_eV_Å": 0, "conduction_spin_splitting_meV": 0, "conduction_spin_splitting_coefficient_α_eV_Å": 0}, "structure": {"cell": {"a": 5.44, "c": 24.887}, "sites": [["Ta", "6c", 0, 0, 0.1246], ["Se", "6c", 0, 0, 0.3822], ["O", "6c", 0, 0, 0.3184], ["O", "9d", 0.5, 0, 0.5], ["O", "18h", 0.1619, 0.8381, 0.5923]], "relaxed_in": "r²SCAN+rVV10", "starting_structure": "a calculated one, made by putting other elements into a structure from the Materials Project or the Crystallography Open Database and relaxing it with the learned potential PET-OMat"}, "ground_state": {"method": "r²SCAN+rVV10", "program": "dft", "energy_above_hull_meV_per_atom": 37, "magnetic_order": "none"}, "notes_on_the_results": {"notes": ["Without the coupling, the valence edge at the zone-boundary point k = (0, 0, 1.5) has three levels within 1.6 meV. With it, the second pair of levels there lies 1.6 meV lower than the first, and the third 19 meV lower. The closest fit to one threefold level has a split-off energy of 19 meV. That doesn't count as a value, since unrelated levels can fit so small an energy by chance.", "Without the coupling, the conduction edge at Γ has three levels within 397 meV. With it, the second pair of levels there lies 359 meV higher than the first, and the third 677 meV higher. The closest fit to one threefold level has a split-off energy of 406 meV, with the reverse of the coupling's sign in p orbitals. That doesn't count as a value, since levels so far apart may be unrelated, and fit by chance."]}, "run_times": {"this_property": ["r²SCAN single point, 2 runs (15 atoms): 5 s (49 k-points) and 10 s (196 k-points) on 4 vCPUs.", "r²SCAN single point with band energies, 2 runs (15 atoms, 49 k-points): 6 s (bands at 36 k-points) and 6 s (bands at 7 k-points) on 4 vCPUs.", "r²SCAN+SOC single point with band energies (15 atoms, 49 k-points, with a search for the band edges over many further k-points): 11 s on 16 vCPUs (AMD EPYC).", "Together these used 4.7 vCPU-minutes."]}}